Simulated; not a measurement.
{"title": "Selective deposition: binding and first reactions of HexSH [hexanethiol] on bare Mo(110)", "notation": "A star marks what is bound to the surface.", "series": [{"series": "Selective deposition: HexSH [hexanethiol] on each surface", "what_changes": "the surface"}, {"series": "Selective deposition: each inhibitor on bare Mo(110)", "what_changes": "the inhibitor"}], "method": {"slab": "The slab was cut from the bulk crystal, with 4 atomic layers. The lowest 2 are held at the bulk's places. For this record DFT relaxed all but the 32 held atoms of the slab's 64 (Mo₆₄), in a periodic cell of 10.89 by 10.89 Å at 109° (1.12 nm²) that is 30 Å high.", "dft": "Plane-wave PAW DFT, with a cutoff of 510 eV (around which the plane waves fade out), a 3×3 mesh of k-points centred on Γ, Gaussian smearing of 0.2 eV and a dipole correction. Each gas is one molecule in a box, at the same cutoff. Structures were converged on r²SCAN+rVV10's own forces, to 0.03 eV/Å unless a doubt says otherwise, by our optimiser, in which a learned potential only chooses the next point. Each energy is then a single point with a search for lower electronic states, magnetic ones included. The values in optB88-vdW, rev-vdW-DF2 and RPBE are such single points on r²SCAN+rVV10's structures, and not those methods' own minima or saddles. RPBE has no dispersion term, so can put a state that dispersion binds, as it does a large adsorbed molecule, far too high.", "search_for_poses": "Poses of the whole molecule were proposed by the learned potential PET-MAD-S 1.6.0 and another learned potential, from 240 starts and by brief heating. DFT relaxed 7 of the lowest. The bound state is the lowest that stayed whole, of those and of the reactions' own starts, and a lower one may exist.", "search_for_reactions": "The sorts of reaction were chosen by rule, from the molecule's groups and the face's sites. Each was searched with the potential PET-MAD (PET-MAD-S 1.6, learned from r²SCAN without spin), with D3(BJ) added, from many docked starts at a few sites of each kind and from the lowest poses, by climbing from half-made bonds and by driving them. DFT followed the likeliest paths of the likeliest sorts, going by their tops and by how firmly their products are held. A product is its own path's, and a lower one may lie at another site. A saddle has a negative curvature in DFT, and was followed down on both sides. No barrier was searched for between the gas, the bound state and a path's own start. A lower path, or another reaction altogether, may exist.", "warnings": "The optimiser's points go through the program's interface for dynamics, which can warn of a trajectory's energy whenever the search jumps to an unrelated structure. A real change of electronic state at a given structure shows against its single point, and is then listed as a doubt.", "states": "All of these are r²SCAN+rVV10's, unless a key names another method. An atom's number is its place in the cell, and a bonded neighbour is any atom within about 1.3 times the sum of the covalent radii, which at a saddle can be a mere contact. Energies count from the surface before the step, with any arriving gas far away. An imaginary wavenumber is from DFT's curvature along a direction that the optimiser's model gave, so its size is a lower limit. Where a molecule has no bound empty level, its LUMO is a state of its box. A d band's centre is taken from 10 eV below the Fermi level to 5 eV above. The dipole is the whole cell's, and is positive where its positive end is on top. Positions are those of the molecule and the atoms that hold it, with the vacuum along +z."}, "known_errors": ["This method's transition states missed our check against measurements: r²SCAN+rVV10 put 18 of 19, mostly of small molecules on silicon and metals, lower against the gas than experiments do, and was off by 0.38 eV on average (76% of their mean size, or 3.7 decades in a rate at 250 °C), and rev-vdW-DF2 by 0.30 eV (59%). A second check judged r²SCAN+rVV10's mean errors by pass marks that we fixed beforehand. Its measurements are mostly of small molecules, and its desorptions mostly of weakly bound ones, near 200 K. The 55 free-energy barriers to desorption from metals were 22% off, mostly too high, which passes, but is no better than guessing one value for all (rev-vdW-DF2 was 30% off, mostly too low, and misses). Without Au and Ag r²SCAN+rVV10's error is 32%, which would miss. The 31 on bare oxides and graphite were 18% off, which passes (rev-vdW-DF2 was 29% off, and misses). The 20 prefactors of desorption were 1.5 decades off, mostly too high, which only just passes, but is no better than guessing one value for all. The 16 free-energy barriers to a first reaction on metals were 26% off, mostly too low, which misses (rev-vdW-DF2 was 26% off, mostly too low, and misses). The 14 free-energy barriers to a layer's decomposition on metals were 51% off, mostly too high, which misses, and is no better than guessing one value for all (rev-vdW-DF2 was 50% off, and misses). The worst was four times too high, in a perfect layer that left its fragments no free site, and 3 more layers gave no value. The 10 chances that a precursor reacts at a collision were 4.2 decades off, too high in 8, which misses, and is no better than guessing one value for all (rev-vdW-DF2 was 4.0 decades off, too high in 8, and misses). About half of those references are our estimates from the dose that saturates a face, whereas the calculation is for its best site. The 12 chances that H₂ or CH₄ reacts at a collision with a metal were 1.6 decades off, too high in 12, which passes (rev-vdW-DF2 was 1.0 decades off, too high in 10, and passes). The 43 full layers' densities were 27% off, which misses. On metals the outcome was right for 42 of 43 molecules that react on heating, and 18 of 27 that leave whole, which misses. Another 5 of its slowest cases hadn't ended. No rate was checked for a precursor of Mo, Ru or Hf, on a native oxide, or for any precursor on a layer.", "In r²SCAN+rVV10, 39 bound states moved by 0.02 eV on average (1% of the binding), and by 0.2 eV at most. The tops of 34 fastest reactions moved by 0.11 eV (11% of the barrier): four were lower by 0.1 to 0.5 eV, and three were higher, the worst by 0.8 and 1.2 eV. Once a slower reaction's top fell by 0.5 eV, which made it the fastest. Both searches share their potentials and their rules for sites, so they can miss the same path.", "Outside the rates, energies are electronic ones, extrapolated to no smearing, with no zero-point, thermal or entropy terms and no spin–orbit coupling. They hold for this slab and coverage, and the slab's size wasn't varied for this case.", "The face is one ideal slab, without steps, defects or impurities other than any that its description names, and it carries one such molecule in each cell.", "These are calculated steps on ideal slabs, and no forecast of whether or where a film grows, even where the methods agree. A rule that we built on such steps called 22 of 50 published cases of selective deposition rightly (44%), where always saying “no selectivity” gets 25."], "binding": {"value": {"quantity": "adsorption energy, which is negative where it binds. With its sign turned it's the barrier to desorption, if none lies in the way of adsorption", "eV": {"r²SCAN+rVV10": -2.26, "optB88-vdW": -2.06, "rev-vdW-DF2": -2.03, "RPBE": -0.66}, "agreement": "The slab's 3 methods with dispersion agree on the sign, and span 0.23 eV, or 10% of r²SCAN+rVV10's value. RPBE, without dispersion, has the same sign as r²SCAN+rVV10."}, "relaxed_poses_above_the_lowest_in_r²SCAN+rVV10_eV": "0.00 (it reacted), 0.00 (it reacted), 0.19 (it reacted), 1.76, 1.78, 1.82, 1.85. These are the relaxations' own energies, before any search for a lower magnetic state.", "held_by": "2 bonds between its S and the face's Mo", "shortest_distances_Å": {"its S to the face's Mo": 2.43}, "states": {"the surface alone": {"bonded_neighbours_Å": {"Mo49": "10 Mo at 2.65 to 3.15", "Mo52": "10 Mo at 2.65 to 3.14"}, "bader_charges_e": {"Mo49": -0.07, "Mo52": -0.07}, "work_function_eV": 4.74, "d_band_centres_from_the_fermi_level_eV": {"Mo49": -0.34, "Mo52": -0.34}, "dipole_e_Å": 0.08}, "the free molecule": {"bonded_neighbours_Å": {"S71": "H85 1.34, C70 1.82"}, "bader_charges_e": {"S71": 0.0}, "homo_lumo_gap_eV": {"r²SCAN+rVV10": 5.42}}, "the bound molecule": {"bonded_neighbours_Å": {"Mo49": "S71 2.43, 10 Mo at 2.68 to 3.17", "Mo52": "S71 2.45, 10 Mo at 2.68 to 3.17", "S71": "H85 1.36, C70 1.86, Mo49 2.43, Mo52 2.45"}, "bader_charges_e": {"Mo49": 0.13, "Mo52": 0.12, "S71": -0.26, "sum over the atoms from the gas": -0.29}, "work_function_eV": 3.72, "dipole_e_Å": 0.7}}, "vibrations": {"method": "r²SCAN+rVV10, harmonic, with imaginary wavenumbers written as negative", "moving_atoms": "C6H14S", "zero_point_energy_less_the_reactants_eV": -0.01, "wavenumbers_per_cm": [3083, 3079, 3057, 3028, 3019, 3012, 3006, 2999, 2986, 2963, 2954, 2926, 2875, 2437, 1489, 1481, 1477, 1465, 1455, 1432, 1426, 1392, 1384, 1374, 1331, 1324, 1320, 1293, 1268, 1250, 1214, 1189, 1121, 1098, 1073, 1062, 1029, 1013, 953, 921, 897, 839, 783, 730, 707, 592, 530, 490, 390, 343, 265, 259, 244, 221, 163, 154, 133, 105, 79, 56, 51, 41, -11]}, "positions_Å": "Mo49 3.59 5.16 12.63; Mo52 4.58 2.54 12.67; C65 0.96 9.74 16.64; C66 2.00 8.62 16.59; C67 1.37 7.24 16.49; C68 2.40 6.12 16.43; C69 1.78 4.77 16.10; C70 2.74 3.61 15.95; S71 4.03 3.89 14.65; H72 1.44 10.72 16.66; H73 0.32 9.64 17.52; H74 0.32 9.70 15.76; H75 2.65 8.67 17.47; H76 2.65 8.77 15.72; H77 0.69 7.07 17.33; H78 0.75 7.20 15.58; H79 2.96 6.06 17.37; H80 3.14 6.37 15.65; H81 1.20 4.86 15.17; H82 1.04 4.50 16.87; H83 3.30 3.41 16.87; H84 2.23 2.70 15.64; H85 5.02 4.30 15.50"}, "reactions": [{"sort": "scission of its S–H bond", "equation": "HexSH → C₆H₁₃S* + H*, by S–H scission", "reacting_bonds": {"where_the_path's_search_began": "with the molecule's H brought to a Mo atom bonded to ten Mo, and its S to a Mo atom bonded to ten Mo", "bonds_to_break": ["S71–H85"], "pairs_that_the_search_drew_together": ["H85–Mo58", "S71–Mo62"]}, "outcome": "No barrier was found along this path. DFT followed it downhill to the reacted state. It starts 0.49 eV below the reactants apart, with the gas's nearest atom 3.7 Å from one of the surface's.", "values": [{"quantity": "reaction energy with all the products on the surface, from the reactants apart", "eV": {"r²SCAN+rVV10": -4.04, "optB88-vdW": -3.64, "rev-vdW-DF2": -3.65, "RPBE": -2.13}, "agreement": "The slab's 3 methods with dispersion agree on the sign, and span 0.40 eV, or 10% of r²SCAN+rVV10's value. RPBE, without dispersion, has the same sign as r²SCAN+rVV10."}], "states": [{"state": "the path's start", "is": "no minimum, but the point from which DFT's free relaxation began, as the potential's search placed it", "energy_eV": -0.49, "lengths_Å": {"S71–H85": 1.35, "H85–Mo58": 3.65, "S71–Mo62": 3.92}}, {"state": "the path's end", "is": "a minimum", "energy_eV": -4.04, "lengths_Å": {"S71–H85": 3.42, "H85–Mo58": 1.91, "S71–Mo62": 2.43}, "bonded_neighbours_Å": {"Mo58": "H85 1.91, S71 2.46, 10 Mo at 2.70 to 3.17", "Mo62": "S71 2.43, 10 Mo at 2.69 to 3.20", "S71": "C70 1.85, Mo57 2.41, Mo62 2.43, Mo58 2.46", "H85": "Mo58 1.91, Mo54 2.05, Mo59 2.05"}, "bader_charges_e": {"Mo58": 0.35, "Mo62": 0.12, "S71": -0.69, "H85": -0.49, "sum over the atoms from the gas": -1.13}, "work_function_eV": 3.7, "dipole_e_Å": 0.7, "other_bonds_since_the_reactants": "Mo54–H85, Mo57–S71, Mo58–S71 and Mo59–H85 formed"}], "positions_Å": {"the path's end": "Mo54 -5.45 7.71 12.61; Mo57 -1.80 5.10 12.58; Mo58 -2.75 7.72 12.68; Mo59 -3.63 10.27 12.61; Mo62 0.04 7.72 12.61; C65 -2.83 1.36 16.38; C66 -3.59 2.63 16.05; C67 -2.86 3.90 16.47; C68 -3.65 5.16 16.13; C69 -3.02 6.48 16.56; C70 -1.57 6.69 16.17; S71 -1.30 6.65 14.35; H72 -3.36 0.48 16.00; H73 -2.70 1.25 17.45; H74 -1.84 1.37 15.91; H75 -4.59 2.61 16.49; H76 -3.77 2.68 14.96; H77 -2.65 3.87 17.54; H78 -1.89 3.92 15.96; H79 -4.65 5.09 16.56; H80 -3.80 5.18 15.03; H81 -3.07 6.56 17.65; H82 -3.62 7.31 16.16; H83 -1.20 7.67 16.49; H84 -0.91 5.92 16.57; H85 -4.03 8.62 13.77"}}, {"sort": "scission of its C–S bond", "equation": "HexSH → C₆H₁₃* + S* + H*, in which further bonds part too", "reacting_bonds": {"where_the_path's_search_began": "with the molecule's C brought to a Mo atom bonded to ten Mo, and its S to a Mo atom bonded to ten Mo", "bonds_to_break": ["C70–S71"], "pairs_that_the_search_drew_together": ["C70–Mo52", "S71–Mo64"]}, "outcome": "One saddle was found on the path.", "doubts": ["Some of these results are doubtful; see the notes after them."], "values": [{"quantity": "barrier, from the bound molecule to the highest saddle", "eV": {"r²SCAN+rVV10": 0.74, "optB88-vdW": 0.8, "rev-vdW-DF2": 0.74, "RPBE": 1.03}, "agreement": "The slab's 3 methods with dispersion span 0.06 eV, or 8% of r²SCAN+rVV10's value."}, {"quantity": "energy of the highest saddle, from the reactants apart", "eV": {"r²SCAN+rVV10": -1.52, "optB88-vdW": -1.27, "rev-vdW-DF2": -1.29, "RPBE": 0.37}, "agreement": "The slab's 3 methods with dispersion agree on the sign, and span 0.25 eV, or 16% of r²SCAN+rVV10's value. RPBE, without dispersion, has the opposite sign to r²SCAN+rVV10."}, {"quantity": "reaction energy with all the products on the surface, from the reactants apart", "eV": {"r²SCAN+rVV10": -5.3, "optB88-vdW": -4.78, "rev-vdW-DF2": -4.8, "RPBE": -3.03}, "agreement": "The slab's 3 methods with dispersion agree on the sign, and span 0.52 eV, or 10% of r²SCAN+rVV10's value. RPBE, without dispersion, has the same sign as r²SCAN+rVV10."}], "states": [{"state": "the saddle", "is": "a saddle", "energy_eV": -1.52, "lengths_Å": {"C70–S71": 2.27, "C70–Mo52": 2.62, "S71–Mo64": 2.37}, "imaginary_wavenumber_per_cm": 311, "bonded_neighbours_Å": {"Mo52": "S71 2.55, C70 2.62, 10 Mo at 2.69 to 3.20", "Mo64": "S71 2.37, 10 Mo at 2.68 to 3.19", "C70": "H83 1.09, H84 1.11, C69 1.50, S71 2.27, Mo52 2.62", "S71": "H85 1.37, C70 2.27, Mo64 2.37, Mo49 2.39, Mo52 2.55"}, "bader_charges_e": {"Mo52": 0.23, "Mo64": 0.14, "C70": -0.2, "S71": -0.53, "sum over the atoms from the gas": -0.74}, "work_function_eV": 3.76, "dipole_e_Å": 0.66, "other_bonds_since_the_reactants": "Mo49–S71 formed"}, {"state": "the path's end", "is": "a minimum", "energy_eV": -5.3, "lengths_Å": {"C70–S71": 3.53, "C70–Mo52": 2.29, "S71–Mo64": 2.39}, "bonded_neighbours_Å": {"Mo52": "C70 2.29, 10 Mo at 2.63 to 3.22, S71 2.86", "Mo64": "S71 2.39, 10 Mo at 2.66 to 3.29", "C70": "H83 1.10, H84 1.13, C69 1.54, Mo52 2.29, Mo56 2.44", "S71": "Mo64 2.39, Mo49 2.39, Mo61 2.64, Mo52 2.86"}, "bader_charges_e": {"Mo52": 0.39, "Mo64": 0.15, "C70": -0.4, "S71": -0.92, "sum over the atoms from the gas": -1.9}, "work_function_eV": 4.05, "dipole_e_Å": 0.48, "other_bonds_since_the_reactants": "Mo49–S71, Mo51–H79, Mo52–S71, Mo56–C70, Mo56–H84, Mo57–H85, Mo61–S71, Mo61–H85 and 1 more formed, and S71–H85 parted"}], "notes_on_the_results": {"doubts": ["By the path's end, Mo49–S71, Mo52–S71, Mo57–H85, Mo61–S71, Mo61–H85 and Mo62–H85 formed, and S71–H85 parted too. The energies include that.", "In the saddle the molecule comes within 2.2 Å of its periodic image, so the values are those of a crowded layer."]}}], "other_sorts_that_were_searched": [{"sort": "scission of one of its C–H bonds", "equation": "HexSH → C₆H₁₃S* + H*, by C–H scission", "outcome": "The potential ranked it behind those above, so DFT didn't follow it."}], "rates": {"about": "Rates are by transition-state theory, from each named method's energies on r²SCAN+rVV10's structures, with a value for each temperature. The spread is the range of the methods' logarithms. rev-vdW-DF2 and optB88-vdW are close kin, so their agreement shows little. Gases are ideal, with their translation, rigid rotation, symmetry number and spin. Calculated vibrations are r²SCAN+rVV10's harmonic ones, of the whole molecule and of the surface's light atoms that it engages. A small imaginary one counts as real, and any under 50 cm⁻¹ is raised to that. Estimated vibrations come from a rule of ours, which turns a gas's rigid motions into soft vibrations and is fitted to calculated ones, so their prefactors are only typical ones. On 919 calculated states, most of them outside that fit, it misses the free energy's thermal part by 12% on average (about 13-fold in a rate at 280 °C), and by far more with bulky ligands, so it's shifted to match a like calculated state where there is one. Every site is taken to cover 0.2 nm², to match the calculated one, to ignore its neighbours and to trap each molecule that strikes it while it's empty. Desorption follows from that by detailed balance. “At once” marks a constant over kT/h, about 10¹³ s⁻¹, where this theory fails and no spread is given. A reaction's rate is how fast an unreacted site is converted for good, if that were its only reaction. A product can fall back until its by-product leaves, or until a further step uses it up, which is assumed to take a second. Only the time that a site spends unreacted is counted, so a rate can exceed that step's. A reaction with no barrier, whose product lies below the bound molecule, is taken straight from the gas, with no wait as that molecule, so its rate is an upper limit. An H atom that splits off an arriving molecule on a metal is assumed not to return. The rate includes the wait for a molecule, so it can't exceed the collisions, and methods that all reach that limit may still differ on the barrier. Tunnelling, other conformers and a weakly bound molecule's free gliding are left out, so the spread isn't the whole error. These are single steps on an ideal face, and not rates of growth.", "celsius": [150, 250, 350, 450], "gas_pressure_Pa": 10, "log10_collisions_with_a_site_per_second": [4.4, 4.3, 4.3, 4.3], "the_whole_molecule": {"vibrations": "calculated", "entropy_of_adsorption_J_per_mol_K_at_250_C_and_1_bar": -199, "desorption": {"log10_prefactor_per_second_at_250_C": 18.5, "arrhenius_activation_energy_eV_at_250_C": {"r²SCAN+rVV10": 2.2, "rev-vdW-DF2": 1.98, "optB88-vdW": 2.01}, "log10_rate_constant_per_second": {"r²SCAN+rVV10": [-7.8, -2.7, 0.7, 3.1], "rev-vdW-DF2": [-5.1, -0.5, 2.5, 4.7], "optB88-vdW": [-5.4, -0.8, 2.3, 4.5], "spread": [2.7, 2.2, 1.8, 1.6]}}, "log10_share_of_sites_taken_if_it_did_not_react": {"r²SCAN+rVV10": [0.0, 0.0, 0.0, 0.0], "rev-vdW-DF2": [0.0, 0.0, 0.0, -0.6], "optB88-vdW": [0.0, 0.0, 0.0, -0.4], "spread": [0.0, 0.0, 0.0, 0.6]}}, "reactions": [{"equation": "HexSH → C₆H₁₃S* + H*, by S–H scission", "note": "No barrier was found on the path to its product, so its rate is an upper limit.", "vibrations": "calculated", "log10_chance_that_a_colliding_molecule_reacts_before_it_leaves": {"r²SCAN+rVV10": [0.0, 0.0, 0.0, 0.0], "rev-vdW-DF2": [0.0, 0.0, 0.0, 0.0], "optB88-vdW": [0.0, 0.0, 0.0, 0.0], "spread": [0.0, 0.0, 0.0, 0.0]}, "log10_rate_per_site_per_second_if_it_were_the_only_reaction": {"r²SCAN+rVV10": [4.4, 4.3, 4.3, 4.3], "rev-vdW-DF2": [4.4, 4.3, 4.3, 4.3], "optB88-vdW": [4.4, 4.3, 4.3, 4.3], "spread": [0.0, 0.0, 0.0, 0.0]}}, {"equation": "HexSH → C₆H₁₃* + S* + H*, in which further bonds part too", "vibrations": "calculated and estimated", "over_its_transition_state_from_the_bound_molecule": {"log10_prefactor_per_second_at_250_C": 12.6, "log10_rate_constant_per_second": {"r²SCAN+rVV10": [3.7, 5.4, 6.6, 7.4], "rev-vdW-DF2": [3.6, 5.4, 6.5, 7.4], "optB88-vdW": [3.0, 4.8, 6.1, 7.0], "spread": [0.7, 0.6, 0.5, 0.4]}}, "log10_rate_per_site_per_second_if_it_were_the_only_reaction": {"r²SCAN+rVV10": [3.6, 4.3, 4.3, 4.3], "rev-vdW-DF2": [3.6, 4.3, 4.3, 4.3], "optB88-vdW": [3.0, 4.2, 4.3, 4.3], "spread": [0.6, 0.1, 0.0, 0.0]}}]}, "run_times": ["placing of the adsorbate's starts, by geometry alone: 3 s on 4 vCPUs (AMD EPYC).", "relaxations with a learned potential, and not DFT, 2 runs (85 atoms): 1 to 52 s each on one shared H100.", "anneals by molecular dynamics, and relaxations with a learned potential, and not DFT, 3 runs (85 atoms): 40 to 56 s each on one shared H100.", "search for poses with the learned potential PET-MAD-S 1.6.0 and D3 (85 atoms): 698 s on 16 vCPUs (AMD EPYC).", "r²SCAN+rVV10 relaxation, with the learned potential PET-MAD choosing the steps, 10 runs (64 to 85 atoms): 107 to 959 s each on 16 vCPUs (AMD EPYC, Intel Xeon).", "r²SCAN+rVV10 single point, with a search for lower electronic states, 10 runs (64 to 85 atoms): 547 to 834 s each on 16 vCPUs (AMD EPYC).", "r²SCAN+rVV10 relaxation of a molecule in the DFT code, with the learned potential PET-MAD choosing the steps (21 atoms): 25 s on 8 vCPUs (AMD EPYC).", "r²SCAN+rVV10 single point of a molecule in the DFT code, with a search for lower electronic states (21 atoms): 30 s on 8 vCPUs (AMD EPYC).", "search for the step's paths with the learned potential PET-MAD and D3(BJ), 3 runs (85 atoms): 1,097 to 2,834 s each on 16 vCPUs (AMD EPYC, Intel Xeon).", "r²SCAN+rVV10 search for saddles and their ends in the DFT code, with the learned potential PET-MAD choosing the steps, 2 runs (85 atoms): 913 to 3,442 s each on 16 vCPUs (AMD EPYC).", "rev-vdW-DF2 single point of a molecule in the DFT code, with a search for lower electronic states (21 atoms): 24 s on 8 vCPUs (AMD EPYC).", "optB88-vdW single point of a molecule in the DFT code, with a search for lower electronic states (21 atoms): 24 s on 8 vCPUs (AMD EPYC).", "RPBE single point of a molecule in the DFT code, with a search for lower electronic states (21 atoms): 14 s on 8 vCPUs (AMD EPYC).", "rev-vdW-DF2 single point, with a search for lower electronic states, 3 runs (64 to 85 atoms): 331 to 408 s each on 16 vCPUs (AMD EPYC).", "optB88-vdW single point, with a search for lower electronic states, 3 runs (64 to 85 atoms): 315 to 576 s each on 16 vCPUs (AMD EPYC).", "RPBE single point, with a search for lower electronic states, 3 runs (64 to 85 atoms): 314 to 433 s each on 16 vCPUs (AMD EPYC).", "rev-vdW-DF2 single points on 3 structures in the DFT code, with a search for lower electronic states (85 atoms): 1,383 s on 16 vCPUs (AMD EPYC).", "optB88-vdW single points on 3 structures in the DFT code, with a search for lower electronic states (85 atoms): 1,485 s on 16 vCPUs (AMD EPYC).", "RPBE single points on 3 structures in the DFT code, with a search for lower electronic states (85 atoms): 1,414 s on 16 vCPUs (AMD EPYC).", "r²SCAN+rVV10 force constants by finite differences in the DFT code, 4 runs (85 atoms): 3,418 to 4,742 s each on 16 vCPUs (AMD EPYC, Intel Xeon).", "r²SCAN+rVV10 force constants by finite differences in the DFT code (21 atoms): 573 s on 8 vCPUs (AMD EPYC)."]}